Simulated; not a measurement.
{"material": "amorphous SiO₂/largely crystalline HfO₂ with an oxide layer of 50% Ce and 50% Cs, at 3.6×10¹⁴ cations/cm²", "family": "thinner and thicker dipole layers between amorphous silica and largely crystalline hafnia", "design": {"dopant": "Ce", "codopant": "Cs", "share": 50, "cations": 4}, "added_cations_1e14_per_cm2": {"Ce": 1.81, "Cs": 1.81}, "method": "Learned potentials made this structure. NEP89 quenched the two films, and PET-MAD relaxed them, and then, with every mass set to 25 u, melted the middle of the stack at 5000 K, held it at 3200 K for 4.5 ps, cooled it to 1400 K in 9 ps and then to 100 K, and relaxed it. r²SCAN at 500 eV (PAW, Γ point, dipole correction) then relaxed it for up to 12 steps, towards 0.12 eV/Å. Atoms tagged 0 stayed where the potentials put them, and those tagged 2 moved as one body. The undoped stacks' and crystalline oxides' values were calculated beforehand in the DFT code, with the same PAW files. A threshold shift is the vacuum step of a blank, which is the same stack with a layer of HfO₂, less this stack's. The blank's layer has as many cations as this one. What HSE06 adds to the blank is taken from a blank with eight. No cell was tested for whether bonds still join the silica to the hafnia.", "check_against_measurements": "At this dose the method failed its check. With La, Al and Y, mean shifts from the blank were 0.165 V off, where predicting no shift gives 0.166, though the three came out in the measured order. From the stack with no layer, which wasn't the check's zero, they were 0.05 V off. The measured values were interpolated or scaled from other doses, and the other elements and quantities are unchecked at this one. No measured shift was compared for Ce. No measured shift was compared for Cs.", "limits": "There is no silicon channel, gate metal or fixed charge, and the layer was put at the interface by hand. The potentials have no explicit long-range electrostatics. PET-MAD's energies favour large dipoles more than r²SCAN's do, so it probably exaggerates differences between layers. The slab's free faces can set its gap. The melt's height is fixed by an assumed volume for each oxide, which the added thickness mostly repeats.", "note": "This is one small glass. Its step scatters from glass to glass by 0.6 to 1.2 V, depending on the layer, so only the mean of many is a prediction. A state's shares are as the DFT code divides it among the atoms, and another division would give other shares.", "zero_of_the_shifts": "The blank only adds HfO₂ to HfO₂, which should shift nothing, yet its vacuum step lies 0.21 ± 0.05 V from that of the stack with no layer, for an unknown cause. So the zero of these shifts is unsure by about that much, and those from the blank were mostly more negative than the measured ones.", "threshold_shift_of_all_cells_V": {"mean": -0.886, "standard_error": 0.075, "cells": 119, "mean_from_the_stack_with_no_layer": -0.658}, "r2SCAN": {"vacuum_step_hafnia_less_silica_eV": -1.421, "slab_gap_eV": 0.315, "highest_filled_state_shares": {"O": 0.92, "Si": 0.06, "Hf": 0.0, "Ce": 0.0, "Cs": 0.02}, "lowest_empty_state_shares": {"O": 0.05, "Si": 0.0, "Hf": 0.0, "Ce": 0.95, "Cs": 0.0}, "threshold_shift_V": -0.001, "largest_force_left_eV_per_angstrom": 0.053, "dopants": {"Ce": {"effective_coordination_number": 4.89, "oxygen_bond_angstrom": 2.231, "share_of_its_oxygens_on_Si": 0.4, "share_of_its_oxygens_on_Hf": 0.6}, "Cs": {"effective_coordination_number": 5.64, "oxygen_bond_angstrom": 3.147, "share_of_its_oxygens_on_Si": 0.73, "share_of_its_oxygens_on_Hf": 0.36}}, "Si_O_Si_bridges": 43, "oxygens_on_one_Si": 10, "O_O_bonds": 0}, "HSE06_on_that_structure": {"vacuum_step_hafnia_less_silica_eV": -1.503, "slab_gap_eV": 1.7}, "structure_from_the_learned_potentials": {"cell_angstrom": [10.5, 10.5, 28.0], "elements": "O Si Si Si O O O Si O O O O O O O Si O O Si Si O O Si O O Si O O Si O Si O Si O Si O O O Si O O O O O Si Si O O O Si O O O O Si O O Si O O O O O Si O Si O Si Si Si O O O O Hf O O O Hf Hf O Hf O Hf Hf O O Hf O O O O Hf O O O O Hf Hf O O O Hf O O Hf O O O O Hf O Hf Hf O O Hf Hf Hf O O O O O O O O O Hf O O Hf Hf Hf Hf O O O O Hf O O O O O Ce O Ce O O Cs Cs O", "tags": "000101011001010100111011011100010111100000010000100101010111101011000101121212111112222212121112122222221121222112121211212212111121221211222111111111111", "positions_angstrom": [[7.743, 0.365, 5.423], [9.655, 6.299, 8.042], [7.18, 1.645, 6.298], [8.48, 6.623, 11.055], [1.966, 5.513, 5.625], [2.692, 3.772, 9.592], [10.245, 7.582, 7.257], [2.759, 9.604, 10.153], [1.644, 0.197, 10.764], [6.762, 8.245, 5.229], [7.498, 1.3, 7.876], [9.855, 10.032, 9.687], [8.402, 5.485, 7.391], [8.936, 0.182, 12.037], [0.429, 5.288, 7.964], [0.134, 8.91, 15.306], [3.124, 0.401, 6.65], [3.268, 7.054, 7.388], [2.924, 8.234, 14.502], [3.043, 4.244, 11.076], [6.937, 6.049, 10.992], [9.973, 4.476, 5.672], [5.338, 5.962, 10.95], [4.553, 6.921, 11.996], [5.882, 6.712, 7.216], [1.537, 2.94, 13.504], [8.501, 8.227, 11.313], [7.283, 10.126, 9.988], [1.796, 0.036, 7.52], [5.55, 1.588, 6.099], [4.544, 6.226, 7.974], [2.35, 8.168, 10.834], [3.195, 3.532, 8.066], [9.233, 6.472, 9.613], [9.614, 1.682, 12.12], [8.565, 2.514, 13.005], [2.432, 2.422, 14.713], [1.057, 1.199, 8.414], [6.973, 10.341, 8.425], [4.412, 6.795, 5.089], [4.245, 4.676, 7.592], [9.366, 8.758, 5.238], [4.045, 2.17, 8.175], [4.695, 4.454, 11.236], [7.913, 9.271, 5.818], [8.308, 4.665, 5.994], [7.144, 5.593, 5.19], [2.264, 9.379, 8.565], [2.527, 3.221, 12.221], [2.872, 6.86, 5.81], [5.365, 10.351, 8.067], [4.767, 6.442, 9.527], [7.734, 9.245, 7.467], [4.204, 10.043, 10.498], [6.051, 6.814, 5.604], [10.164, 1.986, 10.616], [7.751, 3.126, 5.968], [8.673, 9.717, 10.752], [0.951, 5.881, 17.213], [7.216, 0.52, 15.561], [0.634, 4.25, 13.932], [1.903, 3.441, 7.054], [0.447, 1.751, 13.118], [0.908, 4.65, 6.531], [2.329, 5.653, 11.347], [2.913, 7.082, 11.831], [0.64, 10.018, 6.548], [0.274, 8.526, 6.057], [4.538, 0.976, 7.217], [0.449, 0.756, 9.848], [1.712, 7.989, 5.419], [1.694, 9.304, 14.83], [9.11, 5.902, 12.37], [2.213, 5.833, 21.089], [10.213, 2.308, 18.648], [10.186, 2.338, 20.883], [8.869, 0.752, 19.007], [2.214, 9.334, 21.092], [5.728, 9.662, 15.309], [7.136, 7.593, 17.395], [6.045, 5.719, 17.173], [10.265, 5.623, 18.741], [8.483, 4.519, 15.471], [3.679, 9.332, 22.49], [6.344, 0.589, 21.388], [7.459, 2.34, 21.09], [4.931, 5.838, 20.906], [6.344, 7.587, 21.388], [0.521, 1.859, 16.794], [4.974, 0.586, 22.862], [3.559, 7.386, 18.791], [7.789, 4.089, 22.906], [10.075, 9.529, 18.793], [4.322, 0.635, 15.7], [2.847, 9.435, 17.52], [7.456, 9.339, 21.093], [2.356, 7.28, 13.328], [3.679, 2.332, 22.49], [8.936, 2.338, 22.47], [10.228, 7.588, 22.837], [7.788, 0.59, 22.905], [10.184, 5.837, 20.883], [3.678, 5.832, 22.488], [4.931, 9.338, 20.907], [8.572, 6.244, 17.742], [2.026, 7.528, 17.489], [2.531, 7.582, 22.906], [8.563, 2.269, 17.075], [2.531, 4.083, 22.906], [4.974, 7.584, 22.863], [1.099, 0.583, 21.371], [0.883, 3.963, 19.268], [4.85, 5.789, 18.823], [1.099, 4.082, 21.368], [3.624, 1.009, 18.535], [2.531, 0.582, 22.911], [7.548, 4.222, 17.375], [8.936, 5.836, 22.47], [4.815, 2.584, 18.81], [8.305, 9.211, 17.806], [10.229, 4.084, 22.839], [0.622, 7.64, 19.22], [10.226, 0.587, 22.838], [4.974, 4.086, 22.864], [6.143, 7.544, 19.213], [4.932, 2.339, 20.907], [6.028, 0.596, 19.282], [10.166, 7.44, 14.795], [4.377, 9.588, 18.806], [6.222, 4.194, 19.312], [2.214, 2.331, 21.092], [9.688, 5.566, 14.233], [1.098, 7.584, 21.368], [8.935, 9.337, 22.47], [7.305, 0.655, 17.698], [7.458, 5.838, 21.091], [3.771, 4.185, 18.322], [8.956, 3.992, 18.76], [7.789, 7.587, 22.905], [6.344, 4.088, 21.389], [10.184, 9.337, 20.883], [3.096, 7.281, 15.798], [0.859, 0.54, 19.205], [6.755, 7.969, 15.491], [9.778, 10.217, 14.972], [9.173, 1.77, 15.083], [6.16, 2.541, 17.345], [2.475, 0.899, 16.408], [5.734, 9.47, 17.328], [4.275, 8.983, 14.081], [5.31, 1.314, 12.113], [4.361, 4.781, 14.868], [0.362, 8.849, 16.948]]}, "structure_after_r2SCAN": {"cell_angstrom": [10.5, 10.5, 28.0], "elements": "O Si Si Si O O O Si O O O O O O O Si O O Si Si O O Si O O Si O O Si O Si O Si O Si O O O Si O O O O O Si Si O O O Si O O O O Si O O Si O O O O O Si O Si O Si Si Si O O O O Hf O O O Hf Hf O Hf O Hf Hf O O Hf O O O O Hf O O O O Hf Hf O O O Hf O O Hf O O O O Hf O Hf Hf O O Hf Hf Hf O O O O O O O O O Hf O O Hf Hf Hf Hf O O O O Hf O O O O O Ce O Ce O O Cs Cs O", "tags": "000101011001010100111011011100010111100000010000100101010111101011000101121212111112222212121112122222221121222112121211212212111121221211222111111111111", "positions_angstrom": [[7.743, 0.365, 5.423], [9.655, 6.299, 8.042], [7.18, 1.645, 6.298], [8.489, 6.679, 11.053], [1.966, 5.513, 5.625], [2.702, 3.817, 9.587], [10.245, 7.582, 7.257], [2.754, 9.597, 10.152], [1.676, 0.23, 10.758], [6.762, 8.245, 5.229], [7.498, 1.3, 7.876], [9.87, 10.063, 9.696], [8.402, 5.485, 7.391], [8.944, 0.243, 12.03], [0.429, 5.288, 7.964], [0.231, 9.105, 15.28], [3.124, 0.401, 6.65], [3.268, 7.054, 7.388], [3.024, 8.369, 14.496], [3.058, 4.302, 11.066], [6.948, 6.093, 11.005], [9.973, 4.476, 5.672], [5.35, 6.017, 10.945], [4.569, 6.986, 11.982], [5.882, 6.712, 7.216], [1.559, 3.042, 13.474], [8.494, 8.28, 11.308], [7.288, 10.164, 9.989], [1.796, 0.036, 7.52], [5.55, 1.588, 6.099], [4.544, 6.226, 7.974], [2.297, 8.183, 10.844], [3.195, 3.532, 8.066], [9.23, 6.496, 9.61], [9.646, 1.728, 12.124], [8.613, 2.589, 13.007], [2.459, 2.579, 14.696], [1.057, 1.199, 8.414], [6.973, 10.341, 8.425], [4.412, 6.795, 5.089], [4.245, 4.676, 7.592], [9.366, 8.758, 5.238], [4.045, 2.17, 8.175], [4.707, 4.508, 11.233], [7.913, 9.271, 5.818], [8.308, 4.665, 5.994], [7.144, 5.593, 5.19], [2.264, 9.379, 8.565], [2.538, 3.255, 12.181], [2.872, 6.86, 5.81], [5.365, 10.351, 8.067], [4.765, 6.468, 9.522], [7.734, 9.245, 7.467], [4.214, 9.98, 10.489], [6.051, 6.814, 5.604], [10.197, 2.023, 10.62], [7.751, 3.126, 5.968], [8.68, 9.768, 10.752], [1.024, 6.116, 17.192], [7.35, 0.751, 15.545], [0.65, 4.348, 13.884], [1.903, 3.441, 7.054], [0.482, 1.831, 13.115], [0.908, 4.65, 6.531], [2.344, 5.698, 11.393], [2.928, 7.14, 11.846], [0.64, 10.018, 6.548], [0.274, 8.526, 6.057], [4.538, 0.976, 7.217], [0.468, 0.78, 9.857], [1.712, 7.989, 5.419], [1.797, 9.452, 14.79], [9.145, 6.002, 12.377], [2.304, 6.085, 21.067], [10.306, 2.554, 18.622], [10.277, 2.59, 20.861], [8.964, 0.996, 18.985], [2.305, 9.586, 21.07], [5.84, 9.893, 15.257], [7.234, 7.834, 17.356], [6.134, 5.973, 17.138], [10.348, 5.869, 18.723], [8.577, 4.733, 15.448], [3.77, 9.584, 22.468], [6.435, 0.842, 21.366], [7.55, 2.593, 21.068], [5.022, 6.091, 20.883], [6.435, 7.84, 21.366], [0.587, 2.052, 16.774], [5.065, 0.838, 22.84], [3.644, 7.606, 18.789], [7.88, 4.342, 22.884], [10.181, 9.777, 18.774], [4.438, 0.861, 15.625], [2.964, 9.64, 17.502], [7.547, 9.591, 21.071], [2.432, 7.376, 13.359], [3.77, 2.584, 22.468], [9.027, 2.59, 22.448], [10.319, 7.84, 22.815], [7.879, 0.843, 22.883], [10.276, 6.089, 20.86], [3.769, 6.085, 22.465], [5.022, 9.59, 20.884], [8.656, 6.484, 17.73], [2.12, 7.752, 17.488], [2.622, 7.834, 22.884], [8.641, 2.514, 17.066], [2.622, 4.335, 22.883], [5.066, 7.836, 22.841], [1.19, 0.835, 21.348], [0.968, 4.206, 19.241], [4.952, 6.033, 18.799], [1.19, 4.335, 21.346], [3.738, 1.246, 18.446], [2.622, 0.834, 22.888], [7.625, 4.459, 17.371], [9.027, 6.089, 22.448], [4.904, 2.822, 18.788], [8.408, 9.444, 17.806], [10.32, 4.336, 22.816], [0.718, 7.884, 19.2], [10.318, 0.84, 22.816], [5.066, 4.338, 22.842], [6.224, 7.812, 19.181], [5.023, 2.592, 20.885], [6.121, 0.831, 19.254], [10.242, 7.639, 14.775], [4.495, 9.805, 18.777], [6.328, 4.444, 19.283], [2.305, 2.584, 21.07], [9.787, 5.752, 14.225], [1.19, 7.836, 21.346], [9.026, 9.589, 22.448], [7.404, 0.881, 17.682], [7.549, 6.09, 21.069], [3.871, 4.429, 18.325], [9.047, 4.236, 18.735], [7.88, 7.839, 22.882], [6.435, 4.34, 21.366], [10.275, 9.59, 20.861], [3.195, 7.445, 15.811], [0.956, 0.786, 19.184], [6.9, 8.231, 15.454], [9.894, 10.424, 14.946], [9.272, 1.983, 15.094], [6.243, 2.781, 17.317], [2.567, 1.067, 16.363], [5.83, 9.706, 17.276], [4.374, 9.12, 14.084], [5.314, 1.358, 11.946], [4.488, 4.902, 14.824], [0.472, 9.081, 16.922]]}, "run_times": ["melt and quench of 2 cells with the learned potential PET-MAD, 64 runs (153 atoms): 3,071 to 5,132 s each on 4 vCPUs (AMD EPYC, Intel Xeon).", "r²SCAN relaxation, 125 runs (153 atoms): 310 to 4,930 s each on 16 vCPUs (AMD EPYC, Intel Xeon).", "HSE06 single point, 4 runs (153 atoms): 398 to 984 s each on 16 vCPUs (AMD EPYC, Intel Xeon).", "r²SCAN relaxation, with no result as it passed its time limit: 21,604 s on 16 vCPUs (AMD EPYC)."]}